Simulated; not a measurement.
{"material": "amorphous SiO₂/largely crystalline HfO₂ with an oxide layer of 50% Ga and 50% Lu", "family": "dipole layers between amorphous silica and largely crystalline hafnia", "design": {"dopant": "Ga", "codopant": "Lu", "share": 50}, "added_cations_1e14_per_cm2": {"Ga": 3.63, "Lu": 3.63}, "method": "Learned potentials made this structure. NEP89 quenched the two films, and PET-MAD relaxed them, and then, with every mass set to 25 u, melted the middle of the stack at 5000 K, held it at 3200 K for 4.5 ps, cooled it to 1400 K in 9 ps and then to 100 K, and relaxed it. r²SCAN at 500 eV (PAW, Γ point, dipole correction) then relaxed it for up to 12 steps, towards 0.12 eV/Å. Atoms tagged 0 stayed where the potentials put them, and those tagged 2 moved as one body. The undoped stacks' and crystalline oxides' values were calculated beforehand in the DFT code, with the same PAW files. A threshold shift is the vacuum step of a blank, which is the same stack with a layer of HfO₂, less this stack's.", "check_against_measurements": "This method missed its check: for six elements, differences between mean shifts were 0.32 V off, where 0.25 was allowed and predicting no change gives 0.44. That supports a large change's direction, and not its size. The other quantities are unchecked. No measured shift was compared for Ga. No measured shift was compared for Lu.", "limits": "There is no silicon channel, gate metal or fixed charge, and the layer was put at the interface by hand. The potentials have no explicit long-range electrostatics. PET-MAD's energies favour large dipoles more than r²SCAN's do, so it probably exaggerates differences between layers. The slab's free faces can set its gap. The melt's height is fixed by an assumed volume for each oxide, which the added thickness mostly repeats.", "note": "This is one small glass. Its step scatters from glass to glass by 0.6 to 1.2 V, depending on the layer, so only the mean of many is a prediction. A state's shares are as the DFT code divides it among the atoms, and another division would give other shares.", "zero_of_the_shifts": "The blank only adds HfO₂ to HfO₂, which should shift nothing, yet its vacuum step lies 0.26 ± 0.05 V from that of the stack with no layer, for an unknown cause. So the zero of these shifts is unsure by about that much, and those from the blank were mostly more negative than the measured ones.", "threshold_shift_of_all_cells_V": {"mean": 0.022, "standard_error": 0.071, "cells": 127, "mean_from_the_stack_with_no_layer": 0.288}, "r2SCAN": {"vacuum_step_hafnia_less_silica_eV": -1.841, "slab_gap_eV": 3.958, "highest_filled_state_shares": {"O": 0.9, "Si": 0.02, "Hf": 0.0, "Lu": 0.07, "Ga": 0.0}, "lowest_empty_state_shares": {"O": 0.4, "Si": 0.0, "Hf": 0.6, "Lu": 0.0, "Ga": 0.0}, "threshold_shift_V": 0.503, "largest_force_left_eV_per_angstrom": 0.068, "dopants": {"Ga": {"effective_coordination_number": 4.13, "oxygen_bond_angstrom": 1.884, "share_of_its_oxygens_on_Si": 0.19, "share_of_its_oxygens_on_Hf": 0.88}, "Lu": {"effective_coordination_number": 4.33, "oxygen_bond_angstrom": 2.144, "share_of_its_oxygens_on_Si": 0.74, "share_of_its_oxygens_on_Hf": 0.53}}, "Si_O_Si_bridges": 40, "oxygens_on_one_Si": 16, "O_O_bonds": 0}, "structure_from_the_learned_potentials": {"cell_angstrom": [10.5, 10.5, 29.0], "elements": "O Si O O O O Si O O O Si O O O Si O O Si O Si O Si O O O Si O Si Si O Si Si O O O O Si O O O O O Si O O O O O Si Si Si Si O O O O O O O O Si O O Si Si Si O O Si O Si O Hf O O O Hf Hf Hf O O O Hf Hf O O O Hf Hf O O Hf O O O O Hf O O Hf Hf Hf O O O O O O Hf O Hf O O O O O Hf O Hf Hf O Hf O Hf O O O O O O Hf O Hf O O O O O Hf Hf O O O O Lu O O O Lu Lu O Ga Ga O O O O O Lu O Ga O Ga O", "tags": "10101111011001011011101010001011110111000010000100101010010000010110110022222221112212211212111112211222112221112121212121212121221122121211121111111111111111111111", "positions_angstrom": [[7.53, 0.396, 13.552], [9.276, 6.598, 8.827], [1.536, 0.038, 10.65], [2.996, 5.014, 5.11], [2.531, 6.225, 14.66], [8.944, 8.821, 12.385], [9.683, 5.694, 17.042], [9.63, 1.082, 10.129], [1.563, 6.036, 6.841], [8.734, 6.913, 10.418], [0.426, 1.152, 11.148], [9.256, 2.443, 7.395], [2.486, 1.594, 8.835], [4.865, 4.25, 18.295], [8.118, 1.306, 7.284], [7.817, 9.667, 10.212], [4.095, 4.576, 12.198], [5.619, 5.34, 8.381], [4.022, 0.68, 11.083], [2.927, 0.405, 9.89], [9.305, 6.986, 17.94], [3.418, 9.474, 7.364], [0.734, 5.886, 16.372], [8.483, 7.932, 8.309], [1.588, 9.271, 19.819], [4.455, 5.193, 5.813], [5.246, 6.572, 5.451], [1.819, 4.564, 6.178], [8.428, 9.549, 13.791], [4.248, 5.209, 7.471], [1.352, 5.142, 14.966], [1.059, 3.997, 10.184], [3.439, 6.979, 11.419], [10.294, 4.812, 10.769], [0.328, 7.123, 8.774], [7.595, 5.84, 13.285], [8.108, 8.317, 11.054], [2.464, 4.79, 10.159], [0.644, 3.569, 8.682], [4.739, 2.2, 7.527], [10.146, 8.079, 6.4], [4.772, 8.794, 6.788], [6.735, 7.207, 13.186], [6.522, 4.073, 7.862], [7.016, 1.912, 6.25], [3.622, 9.763, 8.967], [6.17, 6.789, 7.909], [7.356, 1.652, 11.276], [5.922, 2.996, 6.771], [5.887, 7.631, 6.536], [8.038, 0.782, 10.088], [8.675, 8.676, 6.883], [7.233, 2.742, 18.976], [8.685, 10.321, 6.932], [1.132, 2.621, 11.066], [0.257, 4.085, 6.075], [2.465, 3.141, 6.699], [9.51, 9.794, 14.895], [2.119, 8.528, 7.217], [7.323, 1.287, 8.698], [10.026, 3.853, 7.528], [3.101, 0.407, 6.631], [5.366, 3.873, 5.511], [4.13, 0.842, 12.697], [0.922, 7.451, 7.28], [7.071, 1.78, 12.859], [4.363, 9.992, 13.574], [9.201, 5.213, 7.928], [3.76, 5.479, 10.917], [5.102, 5.363, 9.906], [3.167, 1.871, 7.379], [7.318, 8.254, 6.046], [9.68, 2.373, 22.36], [8.325, 9.377, 23.821], [3.074, 5.872, 23.83], [8.324, 5.872, 23.822], [9.692, 5.872, 22.353], [7.023, 4.12, 23.46], [9.692, 9.374, 22.352], [9.482, 5.889, 20.315], [5.284, 4.203, 15.142], [6.426, 7.955, 18.965], [1.778, 7.622, 23.46], [7.029, 7.623, 23.452], [2.105, 3.628, 18.218], [8.266, 0.637, 21.87], [5.875, 2.375, 23.888], [8.071, 0.907, 19.74], [5.433, 6.192, 18.337], [3.016, 4.115, 21.879], [7.438, 3.018, 16.373], [1.77, 0.625, 23.468], [4.8, 1.867, 16.57], [4.202, 9.272, 20.237], [8.753, 5.451, 15.781], [3.864, 10.248, 17.947], [4.322, 0.066, 15.933], [0.622, 2.373, 23.89], [5.545, 4.12, 22.076], [3.061, 0.433, 19.714], [3.19, 4.244, 19.684], [4.44, 5.873, 22.358], [0.296, 4.12, 22.077], [5.884, 5.878, 23.88], [6.03, 9.52, 16.622], [9.148, 0.855, 18.016], [3.028, 7.625, 21.876], [5.544, 0.627, 22.076], [4.428, 2.374, 22.367], [0.89, 8.824, 17.12], [1.832, 2.342, 16.799], [4.348, 6.01, 20.201], [5.885, 9.371, 23.882], [9.166, 9.404, 19.887], [5.555, 7.624, 22.064], [9.436, 2.41, 20.294], [7.023, 0.626, 23.459], [0.281, 4.925, 13.826], [4.439, 9.374, 22.36], [0.216, 9.968, 18.495], [3.066, 2.376, 23.848], [2.726, 7.489, 19.81], [8.267, 4.114, 21.871], [8.532, 4.168, 19.763], [0.633, 5.876, 23.884], [2.404, 0.647, 15.869], [3.074, 9.376, 23.832], [3.845, 2.292, 20.166], [0.296, 0.627, 22.077], [3.015, 0.636, 21.881], [7.116, 4.553, 15.013], [1.822, 5.804, 19.86], [1.771, 4.12, 23.466], [8.316, 2.375, 23.839], [3.972, 8.444, 15.622], [0.307, 7.624, 22.067], [5.428, 1.872, 13.059], [8.28, 7.625, 21.866], [8.285, 7.39, 19.629], [2.19, 7.728, 16.127], [6.314, 0.357, 19.311], [0.632, 9.37, 23.883], [3.532, 7.194, 17.936], [9.552, 4.245, 17.916], [3.433, 7.906, 13.272], [2.151, 3.764, 15.312], [10.482, 0.886, 12.648], [7.758, 3.173, 13.426], [9.276, 4.689, 12.508], [0.83, 0.17, 14.406], [7.15, 5.608, 19.326], [9.066, 2.475, 17.035], [5.831, 7.928, 15.661], [7.332, 8.349, 14.277], [6.684, 7.811, 11.7], [2.913, 1.633, 13.366], [5.32, 7.046, 13.913], [6.234, 6.356, 16.492], [3.835, 3.536, 13.871], [0.036, 2.115, 16.039], [5.916, 2.864, 17.596], [1.716, 8.706, 14.405], [5.493, 9.483, 18.532], [1.475, 1.03, 18.518]]}, "structure_after_r2SCAN": {"cell_angstrom": [10.5, 10.5, 29.0], "elements": "O Si O O O O Si O O O Si O O O Si O O Si O Si O Si O O O Si O Si Si O Si Si O O O O Si O O O O O Si O O O O O Si Si Si Si O O O O O O O O Si O O Si Si Si O O Si O Si O Hf O O O Hf Hf Hf O O O Hf Hf O O O Hf Hf O O Hf O O O O Hf O O Hf Hf Hf O O O O O O Hf O Hf O O O O O Hf O Hf Hf O Hf O Hf O O O O O O Hf O Hf O O O O O Hf Hf O O O O Lu O O O Lu Lu O Ga Ga O O O O O Lu O Ga O Ga O", "tags": "10101111011001011011101010001011110111000010000100101010010000010110110022222221112212211212111112211222112221112121212121212121221122121211121111111111111111111111", "positions_angstrom": [[7.395, 0.068, 13.543], [9.276, 6.598, 8.827], [1.502, -0.017, 10.587], [2.996, 5.014, 5.11], [2.506, 5.772, 14.602], [8.858, 8.633, 12.321], [9.657, 5.226, 16.994], [9.55, 0.849, 10.1], [1.563, 6.036, 6.841], [8.659, 6.809, 10.356], [0.324, 0.986, 11.128], [9.256, 2.443, 7.395], [2.486, 1.594, 8.835], [4.801, 3.76, 18.2], [8.118, 1.306, 7.284], [7.623, 9.527, 10.207], [4.225, 4.358, 12.176], [5.619, 5.34, 8.381], [3.985, 0.592, 11.076], [2.9, 0.386, 9.872], [9.271, 6.513, 17.891], [3.418, 9.474, 7.364], [0.71, 5.446, 16.352], [8.483, 7.932, 8.309], [1.516, 8.758, 19.735], [4.455, 5.193, 5.813], [5.246, 6.572, 5.451], [1.819, 4.564, 6.178], [8.331, 9.244, 13.762], [4.248, 5.209, 7.471], [1.325, 4.704, 14.967], [1.021, 3.913, 10.208], [3.401, 6.738, 11.377], [10.349, 4.838, 10.814], [0.328, 7.123, 8.774], [7.588, 5.487, 13.209], [7.987, 8.163, 11.011], [2.515, 4.509, 10.21], [0.644, 3.569, 8.682], [4.739, 2.2, 7.527], [10.146, 8.079, 6.4], [4.772, 8.794, 6.788], [6.723, 6.852, 13.112], [6.522, 4.073, 7.862], [7.016, 1.912, 6.25], [3.622, 9.763, 8.967], [6.17, 6.789, 7.909], [7.293, 1.459, 11.289], [5.922, 2.996, 6.771], [5.887, 7.631, 6.536], [7.946, 0.623, 10.065], [8.675, 8.676, 6.883], [7.187, 2.222, 18.858], [8.685, 10.321, 6.932], [0.862, 2.531, 11.098], [0.257, 4.085, 6.075], [2.465, 3.141, 6.699], [9.431, 9.485, 14.85], [2.119, 8.528, 7.217], [7.323, 1.287, 8.698], [10.026, 3.853, 7.528], [3.101, 0.407, 6.631], [5.366, 3.873, 5.511], [4.059, 0.625, 12.692], [0.922, 7.451, 7.28], [6.997, 1.484, 12.872], [4.273, 9.729, 13.512], [9.201, 5.213, 7.928], [3.803, 5.253, 10.915], [5.128, 5.269, 9.903], [3.167, 1.871, 7.379], [7.318, 8.254, 6.046], [9.598, 1.835, 22.263], [8.243, 8.839, 23.724], [2.992, 5.335, 23.734], [8.242, 5.334, 23.725], [9.61, 5.334, 22.257], [6.941, 3.582, 23.363], [9.61, 8.836, 22.255], [9.407, 5.356, 20.226], [5.255, 3.755, 15.18], [6.359, 7.448, 18.882], [1.696, 7.084, 23.364], [6.948, 7.085, 23.355], [2.01, 3.097, 18.191], [8.184, 0.099, 21.773], [5.793, 1.837, 23.792], [8.015, 0.372, 19.632], [5.374, 5.7, 18.244], [2.934, 3.577, 21.782], [7.418, 2.608, 16.285], [1.688, 0.087, 23.371], [4.775, 1.394, 16.511], [4.132, 8.739, 20.14], [8.742, 5.024, 15.717], [3.812, 9.763, 17.856], [4.3, -0.364, 15.832], [0.54, 1.835, 23.793], [5.463, 3.583, 21.979], [2.993, -0.084, 19.608], [3.14, 3.722, 19.596], [4.358, 5.335, 22.261], [0.214, 3.582, 21.98], [5.802, 5.34, 23.783], [5.994, 9.067, 16.556], [9.097, 0.348, 17.901], [2.947, 7.087, 21.779], [5.462, 0.089, 21.979], [4.346, 1.836, 22.27], [0.82, 8.338, 17.023], [1.805, 1.849, 16.734], [4.294, 5.509, 20.098], [5.804, 8.834, 23.785], [9.095, 8.89, 19.797], [5.473, 7.087, 21.967], [9.368, 1.88, 20.203], [6.941, 0.088, 23.362], [0.269, 4.458, 13.824], [4.358, 8.837, 22.263], [0.153, 9.45, 18.407], [2.984, 1.838, 23.752], [2.663, 6.981, 19.712], [8.185, 3.576, 21.775], [8.477, 3.639, 19.658], [0.551, 5.339, 23.788], [2.382, 0.171, 15.784], [2.992, 8.838, 23.735], [3.778, 1.764, 20.084], [0.214, 0.089, 21.98], [2.933, 0.099, 21.784], [7.071, 4.21, 14.974], [1.78, 5.292, 19.766], [1.69, 3.582, 23.37], [8.235, 1.837, 23.742], [3.943, 8.015, 15.516], [0.225, 7.086, 21.97], [5.365, 1.612, 13.088], [8.198, 7.087, 21.77], [8.213, 6.866, 19.551], [2.156, 7.294, 16.044], [6.252, -0.178, 19.274], [0.55, 8.832, 23.786], [3.494, 6.728, 17.831], [9.526, 3.762, 17.829], [3.41, 7.611, 13.232], [2.131, 3.349, 15.347], [10.409, 0.63, 12.618], [7.727, 2.827, 13.455], [9.288, 4.283, 12.467], [0.772, -0.201, 14.338], [7.095, 5.09, 19.212], [9.02, 1.97, 16.92], [5.803, 7.492, 15.594], [7.311, 7.981, 14.223], [6.613, 7.552, 11.671], [2.833, 1.408, 13.348], [5.306, 6.664, 13.841], [6.208, 5.906, 16.404], [3.793, 3.314, 13.844], [0.02, 1.634, 15.948], [5.896, 2.423, 17.476], [1.659, 8.303, 14.338], [5.423, 8.978, 18.447], [1.418, 0.506, 18.419]]}, "run_times": ["melt and quench of 2 cells with the learned potential PET-MAD, 64 runs (164 atoms): 2,019 to 6,539 s each on 4 vCPUs (AMD EPYC, Intel Xeon).", "r²SCAN relaxation, 128 runs (164 atoms): 152 to 1,283 s each on 16 vCPUs (AMD EPYC, Intel Xeon).", "HSE06 single point, 3 runs (164 atoms): 629 to 732 s each on 16 vCPUs (AMD EPYC)."]}